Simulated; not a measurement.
{"formula": "KBe2(BO3)F2", "space_group": "R-3c", "property": "phonon spectrum", "method": {"name": "harmonic phonons by finite displacements in r²SCAN", "program": "The DFT code for the forces and phonopy 4.13 for the interpolation, with our own scripts for the force constants and sums", "known_error": "In our tests of r²SCAN on insulators without moments, the highest optical frequency at Γ, without any longitudinal shift, was typically 1.3% from the measured one (91 crystals) and the entropy at 298 K 1.2% (62), with nine in ten within about 6 and 4%, but one soft polar mode was 30% too low."}, "notes": ["The force constants are from frozen waves at 4 distinct wavevectors, on a superlattice that is at least 8 Å across.", "The LO–TO splitting is from Born charges and ε∞ found by perturbation theory with r²SCAN.", "The optical frequencies at Γ are without the shift of the longitudinal modes.", "On a superlattice under 10 Å across the displacements may be off by 5% or more, since it has few of the long waves on which they rest.", "The sums over the modes are given whether or not the crystal survives to each temperature, and leave out anharmonicity and thermal expansion.", "An instability between the calculated wavevectors could be missed, as could a weak one to a uniform strain.", "The Debye temperature is that of a Debye spectrum with the same mean frequency, and can lie far from the usual one, which rests on the sound waves.", "The dispersion's lines are in the reciprocal axes of the conventional cell, and run from Γ up to the wave that doubles the primitive cell. A point with * is interpolated, which is least sure for the lowest branches, and can make a real mode imaginary. At ζ = 0 the longitudinal modes have their shift for that direction. On a superlattice under 10 Å across, a low mode with * can be off by half or more, as one was in our test of HfVGe. Here the interpolation may well make the lowest modes too soft.", "Wavevectors q are in the reciprocal axes of the conventional cell.", "The remaining notes are on the crystal's structure and ground state.", "The gap in r²SCAN is typically 20 to 30% too narrow, by our tests."], "caution": "Some of these results are doubtful; see the notes after them.", "structure": {"cell": {"a": 4.425, "c": 37.071}, "sites": [["K", "6b", 0, 0, 0], ["Be", "12c", 0, 0, 0.0988], ["B", "6a", 0, 0, 0.25], ["O", "18e", 0.3094, 0, 0.25], ["F", "12c", 0, 0, 0.1398]], "relaxed_in": "r²SCAN", "starting_structure": "a measured one from the Crystallography Open Database"}, "values": {"has_imaginary_modes": false, "highest_frequency_cm-1": 1422, "optical_frequencies_at_gamma_cm-1": [57, 57, 68, 68, 68, 99, 99, 107, 129, 129, 130, 143, 143, 211, 211, 218, 218, 347, 352, 352, 352, 354, 354, 405, 405, 597, 599, 659, 659, 659, 659, 727, 729, 751, 751, 751, 751, 800, 800, 800, 800, 867, 897, 898, 978, 996, 996, 1313, 1313, 1313, 1313], "highest_longitudinal_frequency_at_gamma_cm-1": 1412, "frequencies_at_zone_boundary_cm-1": {"q = (0, 0, 3/2)": [37, 37, 37, 37, 44, 44, 83, 83, 83, 83, 138, 138, 138, 138, 144, 144, 215, 215, 215, 215, 350, 350, 353, 353, 353, 353, 405, 405, 599, 599, 659, 659, 659, 659, 729, 729, 751, 751, 751, 751, 800, 800, 800, 800, 897, 897, 979, 979, 996, 996, 1313, 1313, 1313, 1313], "q = (0, 1/2, 1)": [50, 77, 81, 88, 102, 102, 111, 114, 119, 140, 141, 147, 195, 209, 216, 240, 245, 249, 281, 285, 339, 340, 360, 361, 414, 416, 449, 449, 489, 489, 524, 524, 644, 648, 695, 697, 760, 760, 765, 766, 823, 823, 853, 853, 856, 865, 891, 900, 1061, 1062, 1355, 1355, 1418, 1421], "q = (1/2, 0, 1/2)": [70, 70, 84, 84, 97, 97, 113, 113, 132, 132, 142, 142, 203, 203, 227, 227, 249, 249, 283, 283, 340, 340, 360, 360, 415, 415, 449, 449, 489, 489, 524, 524, 646, 646, 696, 696, 760, 760, 766, 766, 823, 823, 854, 854, 860, 860, 896, 896, 1062, 1062, 1355, 1355, 1419, 1419]}, "dispersion_cm-1": {"(ζ, 0, 0)": {"ζ = 0": [0, 0, 0, 57, 57, 68, 68, 68, 99, 101, 107, 129, 129, 130, 143, 159, 211, 218, 218, 218, 347, 352, 352, 354, 354, 361, 405, 405, 597, 599, 659, 659, 659, 660, 727, 729, 751, 751, 751, 791, 800, 800, 800, 867, 888, 897, 898, 978, 996, 996, 1313, 1313, 1313, 1412], "ζ = 3/4*": [48, 58, 70, 86, 94, 100, 107, 115, 127, 137, 138, 141, 165, 169, 204, 207, 228, 233, 270, 271, 304, 305, 339, 340, 405, 408, 421, 423, 513, 514, 581, 582, 668, 671, 724, 725, 761, 761, 769, 770, 811, 812, 844, 868, 877, 879, 890, 918, 1027, 1034, 1333, 1333, 1392, 1408], "ζ = 3/2": [50, 77, 81, 88, 102, 102, 111, 114, 119, 140, 141, 147, 195, 209, 216, 240, 245, 249, 281, 285, 339, 340, 360, 361, 414, 416, 449, 449, 489, 489, 524, 524, 644, 648, 695, 697, 760, 760, 765, 766, 823, 823, 853, 853, 856, 865, 891, 900, 1061, 1062, 1355, 1355, 1418, 1421]}, "(ζ, ζ, 0)": {"ζ = 0": [0, 0, 0, 57, 57, 68, 68, 68, 99, 101, 107, 129, 129, 130, 143, 159, 211, 218, 218, 218, 347, 352, 352, 354, 354, 361, 405, 405, 597, 599, 659, 659, 659, 660, 727, 729, 751, 751, 751, 791, 800, 800, 800, 867, 888, 897, 898, 978, 996, 996, 1313, 1313, 1313, 1412], "ζ = 1/3*": [58, 60, 93, 96, 110, 111, 117, 117, 129, 130, 133, 134, 210, 211, 231, 232, 244, 245, 248, 248, 374, 374, 375, 375, 391, 391, 437, 437, 439, 439, 629, 629, 630, 630, 685, 685, 757, 757, 760, 760, 837, 837, 837, 837, 867, 867, 867, 867, 1068, 1068, 1391, 1391, 1393, 1393], "ζ = 1/2": [50, 77, 81, 88, 102, 102, 111, 114, 119, 140, 141, 147, 195, 209, 216, 240, 245, 249, 281, 285, 339, 340, 360, 361, 414, 416, 449, 449, 489, 489, 524, 524, 644, 648, 695, 697, 760, 760, 765, 766, 823, 823, 853, 853, 856, 865, 891, 900, 1061, 1062, 1355, 1355, 1418, 1421]}, "(0, 0, ζ)": {"ζ = 0": [0, 0, 0, 57, 57, 68, 68, 68, 99, 99, 129, 129, 130, 143, 143, 154, 211, 211, 218, 218, 347, 352, 352, 352, 354, 354, 405, 405, 599, 599, 659, 659, 659, 659, 727, 730, 751, 751, 751, 751, 800, 800, 800, 800, 897, 898, 978, 979, 996, 996, 1313, 1313, 1313, 1313], "ζ = 3/4*": [20, 20, 23, 50, 50, 61, 73, 73, 94, 94, 132, 132, 135, 142, 142, 151, 212, 212, 217, 217, 348, 351, 352, 352, 354, 354, 405, 405, 599, 599, 659, 659, 659, 659, 728, 729, 751, 751, 751, 751, 800, 800, 800, 800, 897, 898, 978, 979, 996, 996, 1313, 1313, 1313, 1313], "ζ = 3/2": [37, 37, 37, 37, 44, 44, 83, 83, 83, 83, 138, 138, 138, 138, 144, 144, 215, 215, 215, 215, 350, 350, 353, 353, 353, 353, 405, 405, 599, 599, 659, 659, 659, 659, 729, 729, 751, 751, 751, 751, 800, 800, 800, 800, 897, 897, 979, 979, 996, 996, 1313, 1313, 1313, 1313]}}, "density_of_states": {"bin_width_cm-1": 100, "percent_of_modes": [10, 15, 12, 8, 9, 4, 6, 10, 14, 1, 4, 0, 0, 5, 3]}, "mean_frequency_cm-1": 527, "mean_frequency_by_element_cm-1": {"K": 113, "Be": 711, "B": 941, "O": 573, "F": 275}, "debye_temperature_of_the_mean_frequency_K": 1011, "widest_gap_cm-1": 245, "branch_groups": [{"branches": 20, "range_cm-1": [0, 289], "kinetic_energy_percent": {"F": 41, "K": 30, "O": 22}}, {"branches": 14, "range_cm-1": [301, 671], "kinetic_energy_percent": {"O": 48, "Be": 22, "F": 21}}, {"branches": 2, "range_cm-1": [685, 730], "kinetic_energy_percent": {"B": 37, "Be": 32, "O": 26}}, {"branches": 4, "range_cm-1": [751, 791], "kinetic_energy_percent": {"Be": 57, "O": 30, "B": 12}}, {"branches": 8, "range_cm-1": [799, 979], "kinetic_energy_percent": {"Be": 58, "O": 32}}, {"branches": 2, "range_cm-1": [996, 1068], "kinetic_energy_percent": {"O": 79, "Be": 20}}, {"branches": 4, "range_cm-1": [1313, 1422], "kinetic_energy_percent": {"B": 72, "O": 26}}], "zero_point_energy_meV_per_atom": 98.1, "vibrational_free_energy_meV_per_atom": {"50 K": 98, "100 K": 96, "200 K": 88, "298 K": 73, "600 K": -1, "1000 K": -149}, "vibrational_entropy_J_per_K_mol_atoms": {"50 K": 1.5, "100 K": 4.9, "200 K": 11.3, "298 K": 16.8, "600 K": 29.6, "1000 K": 41.0}, "isochoric_heat_capacity_J_per_K_mol_atoms": {"50 K": 3.2, "100 K": 6.8, "200 K": 11.8, "298 K": 15.4, "600 K": 21.1, "1000 K": 23.3}, "isochoric_specific_heat_at_298_K_J_per_g_K": 0.902, "mean_on_site_force_constant_N_per_m": {"K": 33, "Be": 295, "B": 691, "O": 425, "F": 128}, "rms_displacement_along_one_axis_at_298_K_Å": null, "rms_displacement_along_one_axis_at_0_K_Å": null, "rms_displacement_by_axis_at_298_K_Å": null}, "ground_state": {"method": "r²SCAN", "program": "dft", "energy_above_hull_meV_per_atom": 0, "magnetic_order": "none"}, "notes_on_the_results": {"notes": ["The zone's boundary is listed only where a wave doubles the cell. The softest mode there has 41% of its kinetic energy on O, 19% on F, 19% on K and 13% on Be, and moves the atoms mostly perpendicular to c.", "Every element moves unusually far, at least in one direction, so the interpolation may have made a sound branch too soft. So the displacements are unsettled and may be far off, and the sums at 50 to 200 K are less sure than the rest."]}, "run_times": {"this_property": ["r²SCAN single point (18 atoms, 128 k-points): 10 s on 4 vCPUs (AMD EPYC).", "r²SCAN single point, 47 runs: from 8 s (18 atoms, 128 k-points) to 19 s (36 atoms, 64 k-points) on 16 vCPUs (AMD EPYC), summing to 10 min.", "r²SCAN DFPT permittivity and Born charges with their ground state (18 atoms, 50 k-points, further k-points of its own for the field's response): 9 s on 16 vCPUs (AMD EPYC).", "phonopy, phonon spectrum and thermal properties from given force constants (18 atoms): 5 s on 4 vCPUs (AMD EPYC).", "phonopy, phonon density of states from given force constants (18 atoms): 4 s on 4 vCPUs (AMD EPYC).", "phonopy, phonon dispersion from given force constants (18 atoms): 2 s on 4 vCPUs (AMD EPYC).", "Together these used 2.8 vCPU-hours."]}}